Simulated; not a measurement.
{"formula": "Sc2PtAl3", "space_group": "R-3m", "property": "Bader charges", "method": {"name": "r²SCAN, with Bader's analysis of the density", "program": "our DFT code", "known_error": "In our tests on over 100 crystals, our DFT code's and VASP's mean charges of an element differed by 0.01 e in the median, and by about 0.3 e at most, in perchlorates, where our DFT code's match a calculation with all the electrons."}, "notes": ["A Bader charge is not an oxidation state: in a salt it's usually smaller, and in an alloy it also counts how the atoms share the space.", "Our own script averages the atoms' charges, and gives any maximum of the density on a bond between two like atoms of a non-metal or metalloid to those atoms.", "Electrons between the atoms, as in an electride, count as an atom's unless the density has a maximum there.", "The values leave out spin–orbit coupling."], "caution": "The crystal's structure or ground state is in some doubt; see the notes after the results.", "structure": {"cell": {"a": 5.311, "c": 12.735}, "sites": [["Sc", "6c", 0, 0, 0.3742], ["Pt", "3a", 0, 0, 0], ["Al", "9d", 0.5, 0, 0.5]], "relaxed_in": "r²SCAN", "starting_structure": "a calculated one from the Alexandria database"}, "values": {"mean_charges_e": {"Sc": 1.47, "Pt": -3.61, "Al": 0.23}, "mean_basin_volumes_Å3": {"Sc": 12.0, "Pt": 33.4, "Al": 15.4}}, "ground_state": {"method": "r²SCAN", "program": "our DFT code", "energy_above_hull_meV_per_atom": 18, "magnetic_order": "none", "kind_of_order_is_decided_in_this_method": false}, "notes_on_the_results": {"notes": ["The remaining notes are on the crystal's structure and ground state.", "The crystal lies 18 meV per atom above another structure of this formula, one from OQMD in space group P6_3/mmc.", "The magnetic order is undecided, since the lowest states are too close to rank with confidence."]}, "run_times": {"this_property": ["Our DFT code, r²SCAN single point with Bader charges (6 atoms, 1,024 k-points): 18 s on 4 vCPUs (Intel Xeon)."]}}